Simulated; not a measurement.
{"material": "amorphous Sb₅₈Se₂₂Te₂₀", "family": "selector and phase-change alloys", "design": {"base": "Sb", "second": "Te", "second_percent": 20, "third": "Se", "third_percent": 22, "fourth": null, "fourth_percent": 0}, "nominal_atomic_percent": {"Sb": 58.0, "Se": 22.0, "Te": 20.0}, "method": "One cell of this glass, which learned potentials quenched from the melt and DFT then relaxed. One cell's values scatter about the glass's. The melts were cooled under a load, which was chosen to bring six trial glasses near their measured densities. So fast a quench leaves more disorder than a real glass has, and the composition may really crystallise or unmix. VASP then calculated the cells in r²SCAN+rVV10 at one k-point, without spin. A cell counts as relaxed if no force is over 0.15 eV/Å. A learned potential proposes how the ions follow a strain or a field, and directions in which it slides are pinned. That can leave one cell's modulus a fifth too high. The moduli are Voigt's averages, an upper bound. Neighbours are counted within 0.4 Å of the sum of their covalent radii but not across four-membered rings, and their means are over the atoms. The mean bond length averages each kind of bond's median. The formation energy is from the elements' crystals and molecules, whose runs had their own cutoff and k-meshes, with no correction. The electrons' responses are plain r²SCAN's. The spectrum is of independent electrons on a finer mesh, with the empty bands raised by HSE06's shift. Tauc's line is fitted where α is 100,000 to 400,000 per cm. The index is at 1550 nm, from that spectrum alone. The index leaves out the defects' absorption, below the Tauc gap or under 0.25 eV in r²SCAN. A nearly gapless cell's index can be a fifth from the others'.", "check_against_measurements": {"summary": "Against measurements on chalcogenide films and glasses, this method's mean error, and its root-mean-square error in a change, were: density 3% low and 4% (32 cases, and 1 with no value); Young's modulus 14% low and 20% (32 cases); index 7% high and 11% (18 cases); dielectric constant κ 4% high and 24% (8 cases, and 2 with no value); Tauc gap 22% low and 29% (27 cases). Over amorphous materials of all sorts, they were 1% high and 2% for 50 bond lengths, and 1% high and 13% for 53 coordination numbers. Between like materials the Tauc gap did no better than predicting no change. There were too few cases to judge dielectric constant κ. No formation energy or thermal conductivity was compared.", "properties": {"density": {"bar": "met", "least_change_taken_as_resolved": "10%"}, "Young's modulus": {"bar": "missed, with an error in a change of 20%, against a bar of 13% and 44% for predicting no change", "least_change_taken_as_resolved": "22%"}, "refractive index": {"bar": "missed, with an error in a change of 11%, against a bar of 3.5% and 22% for predicting no change", "least_change_taken_as_resolved": "13%"}, "mean bond length": {"bar": "missed, with an error in a change of 2.7% among films, against a bar of 2% and 22% for predicting no change", "least_change_taken_as_resolved": "4%"}, "mean coordination number": {"bar": "missed, with an error in a change of 13% (15% among films), against a bar of 10% and 69% for predicting no change", "least_change_taken_as_resolved": "17%"}}, "failed": {"Tauc gap, between like materials": "an error in a change of 29%, against a bar of 9% and 24% for predicting no change"}}, "atoms_in_the_cell": {"Sb": 58, "Se": 22, "Te": 20}, "density_g_per_cm3": 5.835, "youngs_modulus_gpa": 24.693, "mean_coordination": 2.86, "mean_bond_length_angstrom": 2.825, "formation_energy_ev_per_atom": -0.024, "bulk_modulus_gpa": 16.654, "shear_modulus_gpa": 9.854, "failures": [], "structure_from_the_learned_potential": {"cubic_cell_side_angstrom": 14.553, "positions_angstrom": {"Sb": [[5.279, 14.474, 13.29], [11.008, 13.723, 0.217], [12.998, 13.823, 12.505], [0.772, 2.951, 2.672], [4.701, 2.698, 12.745], [7.484, 13.852, 5.206], [4.915, 1.652, 7.61], [13.935, 7.907, 14.074], [0.266, 2.084, 6.434], [3.471, 4.543, 9.92], [2.829, 13.411, 10.055], [7.765, 3.743, 5.442], [11.286, 1.735, 3.972], [3.231, 9.877, 12.625], [9.505, 9.749, 3.584], [2.813, 10.35, 5.189], [4.625, 8.354, 2.884], [3.178, 6.098, 1.709], [5.851, 1.639, 4.837], [11.938, 13.877, 7.963], [11.015, 1.946, 10.415], [7.941, 11.487, 1.863], [2.122, 10.468, 10.038], [0.873, 12.266, 6.168], [10.814, 9.283, 8.548], [10.921, 4.288, 0.192], [12.801, 9.655, 10.665], [6.977, 5.207, 1.427], [13.959, 11.9, 8.6], [2.946, 2.249, 0.714], [7.686, 7.001, 7.532], [8.76, 3.267, 2.793], [7.921, 13.978, 12.099], [7.285, 0.215, 8.469], [11.538, 8.176, 5.713], [12.751, 5.754, 10.674], [11.449, 4.634, 7.15], [0.134, 4.403, 12.293], [11.3, 11.96, 4.412], [2.282, 12.583, 13.343], [7.47, 5.555, 12.386], [3.628, 4.522, 5.425], [0.246, 9.635, 3.336], [4.321, 9.658, 8.465], [4.251, 0.163, 2.353], [13.726, 5.111, 0.346], [2.633, 8.004, 6.879], [3.509, 12.105, 1.355], [1.422, 7.069, 12.193], [7.697, 9.026, 11.277], [4.934, 12.001, 6.554], [8.515, 10.982, 9.214], [11.278, 9.213, 1.344], [6.458, 8.934, 0.674], [13.106, 3.866, 4.824], [13.107, 11.441, 1.77], [14.419, 0.237, 1.899], [0.352, 7.948, 9.659]], "Se": [[2.993, 13.743, 7.342], [9.549, 7.188, 9.425], [10.624, 5.08, 2.751], [1.604, 12.714, 2.962], [9.362, 0.883, 13.726], [4.745, 4.042, 2.538], [4.785, 6.985, 5.804], [12.721, 1.886, 12.372], [13.208, 6.768, 7.093], [2.213, 1.944, 4.613], [5.831, 12.292, 3.911], [9.506, 6.368, 5.613], [10.16, 12.434, 6.776], [7.255, 3.379, 13.771], [7.607, 1.583, 10.662], [7.097, 7.386, 3.109], [0.195, 14.017, 9.944], [1.021, 0.736, 14.102], [12.095, 1.72, 1.387], [13.26, 10.502, 5.817], [11.801, 7.775, 12.293], [6.445, 0.425, 1.003]], "Te": [[13.197, 3.145, 8.969], [5.176, 6.746, 13.771], [5.838, 12.674, 9.807], [9.594, 11.241, 13.994], [10.306, 4.412, 11.493], [2.685, 1.917, 10.664], [9.566, 2.084, 6.84], [13.267, 14.457, 5.071], [14.304, 11.122, 13.658], [5.578, 7.635, 10.047], [1.905, 8.894, 1.116], [12.922, 7.418, 3.119], [9.327, 13.897, 2.956], [1.739, 4.696, 7.667], [10.929, 12.959, 10.688], [7.576, 9.779, 6.801], [9.196, 6.671, 14.375], [1.54, 5.906, 4.088], [5.947, 4.114, 8.656], [5.942, 10.794, 12.858]]}}, "structure_relaxed_by_dft": {"cubic_cell_side_angstrom": 14.783, "positions_angstrom": {"Sb": [[5.475, 14.651, 13.529], [11.203, 13.904, 0.118], [13.028, 13.976, 12.477], [0.92, 2.824, 2.709], [4.747, 2.66, 13.105], [7.682, 14.168, 5.316], [5.253, 1.595, 7.814], [14.114, 7.958, 14.228], [0.216, 2.15, 6.359], [3.529, 4.496, 10.095], [2.83, 13.715, 9.982], [7.877, 3.796, 5.507], [11.453, 1.748, 3.939], [3.306, 9.91, 12.943], [9.746, 10.044, 3.628], [2.946, 10.563, 5.271], [4.677, 8.404, 2.975], [3.27, 6.113, 1.805], [5.973, 1.703, 4.984], [12.183, 14.105, 7.955], [11.19, 2.045, 10.336], [8.092, 11.681, 1.848], [2.081, 10.614, 10.383], [0.875, 12.453, 6.173], [10.931, 9.601, 8.749], [11.068, 4.405, 0.202], [12.908, 9.833, 10.913], [6.988, 5.155, 1.523], [14.2, 12.132, 8.629], [2.954, 2.007, 0.691], [7.975, 7.145, 7.668], [8.918, 3.322, 2.867], [8.156, 14.297, 12.352], [7.667, 0.215, 8.691], [11.693, 8.437, 5.963], [12.884, 5.825, 10.821], [11.792, 4.762, 7.11], [0.002, 4.423, 12.442], [11.456, 12.298, 4.428], [2.29, 12.595, 13.616], [7.503, 5.605, 12.669], [3.758, 4.705, 5.689], [0.301, 9.522, 3.438], [4.242, 9.783, 8.759], [4.288, 14.771, 2.374], [13.903, 5.185, 0.311], [2.659, 8.21, 6.94], [3.474, 12.18, 1.432], [1.307, 7.069, 12.295], [7.701, 9.254, 11.478], [5.043, 12.035, 6.751], [8.438, 11.207, 9.326], [11.5, 9.28, 1.433], [6.634, 9.021, 0.882], [13.28, 3.944, 4.688], [13.499, 11.402, 1.912], [14.601, 0.251, 1.836], [0.313, 8.257, 9.844]], "Se": [[3.121, 13.956, 7.348], [9.74, 7.421, 9.571], [10.707, 5.218, 2.733], [1.529, 12.924, 2.95], [9.536, 0.91, 14.067], [4.867, 4.015, 2.62], [4.858, 7.118, 6.045], [12.8, 1.79, 12.375], [13.432, 6.917, 7.162], [2.285, 1.927, 4.724], [5.879, 12.589, 4.237], [9.718, 6.613, 5.72], [10.395, 12.569, 6.823], [7.313, 3.43, 14.128], [7.901, 1.676, 10.868], [7.165, 7.547, 3.152], [0.254, 14.335, 9.788], [0.932, 0.807, 14.259], [12.294, 1.831, 1.427], [13.556, 10.716, 5.685], [11.91, 7.88, 12.406], [6.52, 0.338, 1.069]], "Te": [[13.469, 3.338, 9.002], [5.312, 6.875, 14.053], [5.977, 13.041, 10.049], [9.713, 11.488, 14.244], [10.427, 4.492, 11.497], [2.787, 1.851, 10.924], [9.7, 2.217, 6.984], [13.519, 14.739, 5.059], [14.502, 11.355, 14.029], [5.618, 7.784, 10.248], [1.818, 8.764, 1.064], [12.984, 7.541, 3.238], [9.45, 14.121, 3.029], [1.845, 4.783, 7.847], [10.967, 13.287, 10.634], [7.627, 9.93, 6.92], [9.31, 6.74, 14.551], [1.666, 5.974, 4.223], [5.989, 4.173, 8.761], [5.97, 10.953, 13.079]]}}, "run_times": ["melt and quench on a learned NEP in LAMMPS, and an anneal on PET-MAD-S 1.6, 6 runs (100 atoms): 887 to 1,460 s each on 4 vCPUs (AMD EPYC).", "r²SCAN+rVV10 relaxation in VASP, 6 runs (100 atoms): 766 to 1,799 s each on 16 vCPUs (AMD EPYC, Intel Xeon).", "r²SCAN response to a field in VASP, with no result, 3 runs: 121 to 11,056 s each on 16 vCPUs (AMD EPYC).", "r²SCAN+rVV10 elastic constants in VASP, 6 runs (100 atoms): 1,102 to 1,666 s each on 16 vCPUs (AMD EPYC, Intel Xeon).", "HSE06 levels in VASP, 4 runs (100 atoms): 157 to 254 s each on 16 vCPUs (AMD EPYC, Intel Xeon).", "r²SCAN optical spectrum in VASP, 4 runs (100 atoms): 537 to 989 s each on 16 vCPUs (AMD EPYC, Intel Xeon).", "r²SCAN response to a field in VASP (100 atoms): 5,670 s on 16 vCPUs (AMD EPYC)."]}